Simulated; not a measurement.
{"material": "amorphous SiO₂/largely crystalline HfO₂ with an oxide layer of Lu, at 3.6×10¹⁴ cations/cm²", "family": "thinner and thicker dipole layers between amorphous silica and largely crystalline hafnia", "design": {"dopant": "Lu", "codopant": null, "share": 50, "cations": 4}, "added_cations_1e14_per_cm2": {"Lu": 3.63}, "method": "Learned potentials made this structure. NEP89 quenched the two films, and PET-MAD relaxed them, and then, with every mass set to 25 u, melted the middle of the stack at 5000 K, held it at 3200 K for 4.5 ps, cooled it to 1400 K in 9 ps and then to 100 K, and relaxed it. r²SCAN at 500 eV (PAW, Γ point, dipole correction) then relaxed it for up to 12 steps, towards 0.12 eV/Å. Atoms tagged 0 stayed where the potentials put them, and those tagged 2 moved as one body. The undoped stacks' and crystalline oxides' values were calculated beforehand in the DFT code, with the same PAW files. A threshold shift is the vacuum step of a blank, which is the same stack with a layer of HfO₂, less this stack's. The blank's layer has as many cations as this one. What HSE06 adds to the blank is taken from a blank with eight. No cell was tested for whether bonds still join the silica to the hafnia.", "check_against_measurements": "At this dose the method failed its check. With La, Al and Y, mean shifts from the blank were 0.165 V off, where predicting no shift gives 0.166, though the three came out in the measured order. From the stack with no layer, which wasn't the check's zero, they were 0.05 V off. The measured values were interpolated or scaled from other doses, and the other elements and quantities are unchecked at this one. No measured shift was compared for Lu.", "limits": "There is no silicon channel, gate metal or fixed charge, and the layer was put at the interface by hand. The potentials have no explicit long-range electrostatics. PET-MAD's energies favour large dipoles more than r²SCAN's do, so it probably exaggerates differences between layers. The slab's free faces can set its gap. The melt's height is fixed by an assumed volume for each oxide, which the added thickness mostly repeats.", "note": "This is one small glass. Its step scatters from glass to glass by 0.6 to 1.2 V, depending on the layer, so only the mean of many is a prediction. A state's shares are as the DFT code divides it among the atoms, and another division would give other shares.", "zero_of_the_shifts": "The blank only adds HfO₂ to HfO₂, which should shift nothing, yet its vacuum step lies 0.21 ± 0.05 V from that of the stack with no layer, for an unknown cause. So the zero of these shifts is unsure by about that much, and those from the blank were mostly more negative than the measured ones. This layer's mean shift is negative from the blank and positive from the stack with no layer, so the calculation doesn't show which way it moves a threshold.", "threshold_shift_of_all_cells_V": {"mean": -0.047, "standard_error": 0.087, "cells": 128, "mean_from_the_stack_with_no_layer": 0.166}, "r2SCAN": {"vacuum_step_hafnia_less_silica_eV": -1.365, "slab_gap_eV": 4.297, "highest_filled_state_shares": {"O": 0.93, "Si": 0.0, "Hf": 0.03, "Lu": 0.04}, "lowest_empty_state_shares": {"O": 0.39, "Si": 0.0, "Hf": 0.61, "Lu": 0.0}, "threshold_shift_V": -0.529, "largest_force_left_eV_per_angstrom": 0.113, "dopants": {"Lu": {"effective_coordination_number": 5.18, "oxygen_bond_angstrom": 2.199, "share_of_its_oxygens_on_Si": 0.47, "share_of_its_oxygens_on_Hf": 0.6}}, "Si_O_Si_bridges": 42, "oxygens_on_one_Si": 12, "O_O_bonds": 0}, "structure_from_the_learned_potentials": {"cell_angstrom": [10.5, 10.5, 28.0], "elements": "O O O Si O Si O Si O O O Si Si O Si O Si O O Si O O O Si Si O O O Si Si O Si O Si O Si O Si O Si O O Si O Si O O O O Si O O O O O O O O O O Si O Si O Si O O O O O Si O O O O O Hf O Hf Hf Hf Hf O O O O Hf O O Hf O O Hf O O Hf O O Hf O O O Hf O O O O Hf O Hf Hf O O O Hf O Hf O Hf O Hf O O Hf O O O O O O O O O O Hf Hf O Hf O Hf O O Hf O Lu Lu O Lu O O O O Lu O", "tags": "0001011001011100000101101101110001101010100110110100101011000011010100011111211122112121222222122211211121212212221112121112222121121121221221121111111111", "positions_angstrom": [[5.747, 2.725, 7.718], [1.735, 3.892, 5.75], [0.318, 4.396, 7.896], [6.225, 3.088, 9.215], [6.294, 5.914, 7.578], [4.74, 3.815, 11.699], [1.487, 3.966, 10.115], [0.259, 4.372, 6.269], [9.318, 0.576, 5.488], [5.396, 6.794, 14.56], [5.131, 6.697, 5.483], [1.236, 8.959, 11.82], [0.592, 5.08, 9.342], [0.639, 2.544, 12.089], [8.843, 1.992, 6.148], [10.344, 5.91, 5.866], [7.461, 5.685, 8.681], [9.013, 8.357, 6.128], [1.593, 8.544, 7.852], [6.696, 7.971, 10.763], [6.5, 4.325, 5.528], [5.824, 8.936, 9.77], [1.178, 0.061, 11.731], [5.953, 2.95, 6.129], [1.813, 7.847, 9.276], [7.511, 6.154, 13.188], [3.918, 0.04, 8.715], [9.888, 5.57, 10.289], [0.969, 5.372, 14.141], [4.375, 8.994, 9.006], [9.634, 3.344, 5.658], [9.035, 6.769, 6.33], [1.346, 0.962, 8.521], [1.642, 3.737, 11.691], [5.653, 2.609, 12.296], [6.416, 5.857, 5.949], [0.766, 8.367, 10.369], [2.049, 9.017, 6.37], [6.476, 1.688, 10.026], [10.226, 0.905, 8.551], [7.078, 6.561, 10.025], [4.352, 7.884, 7.821], [3.193, 3.701, 6.478], [1.676, 6.28, 9.067], [5.929, 6.391, 13.113], [0.735, 9.336, 5.512], [3.233, 8.335, 9.946], [5.088, 5.199, 12.43], [9.304, 1.963, 7.717], [5.736, 1.238, 11.421], [8.743, 6.346, 7.903], [9.842, 10.011, 7.825], [1.214, 5.063, 12.542], [4.4, 3.028, 5.565], [0.129, 8.239, 12.719], [3.531, 5.275, 6.959], [5.099, 3.892, 10.097], [3.201, 3.449, 11.984], [7.236, 1.981, 5.813], [2.794, 10.474, 6.477], [9.833, 9.723, 6.224], [7.792, 6.409, 5.375], [10.486, 1.145, 11.625], [9.331, 0.767, 12.672], [3.943, 6.858, 6.585], [9.854, 1.107, 10.117], [7.516, 4.09, 8.998], [2.661, 8.611, 12.485], [2.828, 7.73, 5.772], [3.059, 2.506, 7.6], [2.815, 0.906, 7.83], [4.252, 0.567, 11.317], [8.852, 0.018, 17.848], [1.287, 4.098, 15.045], [9.949, 5.943, 14.131], [1.925, 6.603, 14.638], [0.336, 5.488, 22.195], [3.726, 4.538, 16.797], [1.834, 3.564, 16.874], [7.256, 3.61, 18.152], [2.087, 8.152, 21.09], [7.334, 5.489, 22.195], [5.626, 7.73, 12.066], [7.227, 0.079, 14.93], [7.336, 6.741, 20.611], [2.632, 0.017, 18.139], [9.085, 8.152, 21.093], [3.258, 1.983, 16.509], [7.333, 4.017, 20.807], [5.582, 2.901, 21.097], [0.334, 9.267, 20.807], [9.083, 4.341, 22.622], [7.336, 0.236, 22.201], [7.333, 1.49, 20.619], [7.911, 5.367, 17.221], [0.335, 0.235, 22.201], [5.589, 9.589, 22.622], [2.085, 4.339, 22.625], [2.882, 0.071, 15.823], [0.5, 2.093, 17.071], [7.338, 9.27, 20.804], [10.21, 7.315, 16.578], [7.204, 7.01, 18.429], [8.817, 8.471, 14.407], [5.58, 1.533, 22.573], [5.954, 5.318, 18.736], [2.083, 6.781, 22.563], [7.104, 10.497, 16.855], [5.585, 6.784, 22.565], [3.834, 5.488, 22.193], [0.405, 6.927, 18.382], [3.831, 4.015, 20.805], [9.083, 9.587, 22.625], [9.086, 1.531, 22.573], [3.81, 8.766, 18.263], [3.377, 8.649, 16.296], [4.363, 9.577, 12.599], [2.082, 1.529, 22.576], [8.09, 9.925, 13.304], [5.582, 4.343, 22.619], [10.138, 1.262, 18.513], [4.099, 10.436, 14.258], [1.16, 10.204, 15.163], [2.083, 2.898, 21.1], [0.334, 6.74, 20.61], [3.835, 6.741, 20.61], [2.087, 9.586, 22.62], [5.173, 0.0, 17.664], [9.087, 6.782, 22.567], [7.214, 8.204, 16.827], [1.938, 8.095, 18.975], [0.334, 1.488, 20.618], [3.856, 6.775, 17.862], [7.092, 2.088, 17.0], [9.083, 2.9, 21.099], [4.017, 5.007, 18.711], [3.832, 1.489, 20.618], [5.588, 8.152, 21.091], [9.061, 7.609, 19.021], [3.837, 0.236, 22.2], [3.839, 9.268, 20.807], [1.275, 5.214, 17.958], [3.938, 1.556, 18.361], [0.335, 4.015, 20.808], [3.712, 6.514, 15.773], [0.458, 8.294, 14.863], [6.414, 10.492, 12.232], [8.276, 6.725, 15.455], [2.551, 3.052, 18.906], [8.036, 8.462, 11.512], [5.395, 2.937, 18.96], [5.634, 8.197, 19.047], [9.34, 6.632, 12.046], [9.005, 2.856, 18.967]]}, "structure_after_r2SCAN": {"cell_angstrom": [10.5, 10.5, 28.0], "elements": "O O O Si O Si O Si O O O Si Si O Si O Si O O Si O O O Si Si O O O Si Si O Si O Si O Si O Si O Si O O Si O Si O O O O Si O O O O O O O O O O Si O Si O Si O O O O O Si O O O O O Hf O Hf Hf Hf Hf O O O O Hf O O Hf O O Hf O O Hf O O Hf O O O Hf O O O O Hf O Hf Hf O O O Hf O Hf O Hf O Hf O O Hf O O O O O O O O O O Hf Hf O Hf O Hf O O Hf O Lu Lu O Lu O O O O Lu O", "tags": "0001011001011100000101101101110001101010100110110100101011000011010100011111211122112121222222122211211121212212221112121112222121121121221221121111111111", "positions_angstrom": [[5.747, 2.725, 7.718], [1.735, 3.892, 5.75], [0.318, 4.396, 7.896], [6.227, 3.073, 9.219], [6.294, 5.914, 7.578], [4.652, 3.736, 11.663], [1.423, 3.918, 10.106], [0.259, 4.372, 6.269], [9.318, 0.576, 5.488], [5.296, 6.619, 14.571], [5.131, 6.697, 5.483], [1.153, 8.871, 11.842], [0.568, 5.067, 9.35], [0.561, 2.459, 12.079], [8.843, 1.992, 6.148], [10.344, 5.91, 5.866], [7.461, 5.685, 8.681], [9.013, 8.357, 6.128], [1.593, 8.544, 7.852], [6.622, 7.923, 10.784], [6.5, 4.325, 5.528], [5.778, 8.913, 9.802], [1.095, -0.024, 11.802], [5.953, 2.95, 6.129], [1.782, 7.845, 9.282], [7.355, 6.006, 13.127], [3.918, 0.04, 8.715], [9.839, 5.544, 10.27], [0.793, 5.166, 14.124], [4.347, 8.99, 9.004], [9.634, 3.344, 5.658], [9.035, 6.769, 6.33], [1.346, 0.962, 8.521], [1.576, 3.631, 11.669], [5.601, 2.57, 12.284], [6.416, 5.857, 5.949], [0.716, 8.37, 10.349], [2.049, 9.017, 6.37], [6.462, 1.666, 10.033], [10.226, 0.905, 8.551], [7.039, 6.533, 10.033], [4.352, 7.884, 7.821], [3.193, 3.701, 6.478], [1.652, 6.271, 9.098], [5.782, 6.286, 13.088], [0.735, 9.336, 5.512], [3.208, 8.33, 9.941], [4.892, 5.144, 12.392], [9.304, 1.963, 7.717], [5.694, 1.192, 11.412], [8.743, 6.346, 7.903], [9.842, 10.011, 7.825], [1.166, 4.94, 12.544], [4.4, 3.028, 5.565], [0.049, 8.114, 12.715], [3.531, 5.275, 6.959], [5.07, 3.855, 10.079], [3.131, 3.298, 11.929], [7.236, 1.981, 5.813], [2.794, 10.474, 6.477], [9.833, 9.723, 6.224], [7.792, 6.409, 5.375], [10.405, 1.056, 11.646], [9.222, 0.676, 12.663], [3.943, 6.858, 6.585], [9.834, 1.047, 10.115], [7.516, 4.09, 8.998], [2.591, 8.495, 12.456], [2.828, 7.73, 5.772], [3.059, 2.506, 7.6], [2.815, 0.906, 7.83], [4.199, 0.546, 11.298], [8.574, -0.213, 17.81], [1.027, 3.855, 14.996], [9.787, 5.766, 14.074], [1.737, 6.377, 14.685], [0.018, 5.194, 22.169], [3.443, 4.291, 16.778], [1.552, 3.311, 16.832], [6.948, 3.368, 18.132], [1.769, 7.859, 21.064], [7.016, 5.195, 22.169], [5.536, 7.658, 12.074], [7.059, -0.105, 14.916], [7.018, 6.447, 20.586], [2.349, -0.25, 18.107], [8.767, 7.858, 21.067], [2.979, 1.739, 16.492], [7.015, 3.723, 20.781], [5.264, 2.607, 21.071], [0.016, 8.973, 20.782], [8.765, 4.047, 22.596], [7.018, -0.058, 22.175], [7.015, 1.196, 20.594], [7.613, 5.133, 17.178], [0.017, -0.058, 22.176], [5.272, 9.295, 22.597], [1.767, 4.045, 22.599], [2.72, -0.164, 15.773], [0.196, 1.86, 17.029], [7.02, 8.976, 20.778], [9.948, 7.073, 16.559], [6.903, 6.759, 18.392], [8.659, 8.277, 14.364], [5.262, 1.239, 22.548], [5.64, 5.064, 18.701], [1.765, 6.487, 22.537], [6.83, 10.264, 16.824], [5.267, 6.49, 22.539], [3.516, 5.195, 22.167], [0.106, 6.65, 18.369], [3.513, 3.722, 20.779], [8.765, 9.294, 22.6], [8.768, 1.237, 22.548], [3.513, 8.504, 18.235], [3.169, 8.403, 16.246], [4.264, 9.516, 12.537], [1.764, 1.235, 22.55], [8.002, 9.815, 13.309], [5.264, 4.049, 22.593], [9.858, 1.025, 18.477], [3.988, 10.275, 14.236], [1.004, 9.994, 15.091], [1.765, 2.604, 21.074], [0.016, 6.446, 20.584], [3.517, 6.447, 20.584], [1.769, 9.293, 22.594], [4.874, -0.248, 17.609], [8.769, 6.488, 22.541], [6.95, 7.97, 16.794], [1.624, 7.823, 18.946], [0.017, 1.195, 20.592], [3.541, 6.518, 17.852], [6.778, 1.845, 16.995], [8.765, 2.607, 21.073], [3.704, 4.749, 18.705], [3.514, 1.196, 20.592], [5.27, 7.859, 21.065], [8.754, 7.335, 18.993], [3.519, -0.058, 22.175], [3.521, 8.975, 20.781], [0.977, 4.94, 17.939], [3.64, 1.292, 18.35], [0.017, 3.722, 20.782], [3.554, 6.277, 15.756], [0.285, 8.073, 14.883], [6.348, 10.438, 12.224], [8.039, 6.533, 15.419], [2.242, 2.783, 18.872], [7.953, 8.408, 11.543], [5.091, 2.672, 18.943], [5.332, 7.939, 19.019], [9.212, 6.546, 12.046], [8.693, 2.594, 18.94]]}, "run_times": ["melt and quench of 2 cells with the learned potential PET-MAD, 64 runs (154 atoms): 1,735 to 4,875 s each on 4 vCPUs (AMD EPYC, Intel Xeon).", "r²SCAN relaxation, 128 runs (154 atoms): 93 to 988 s each on 16 vCPUs (AMD EPYC, Intel Xeon).", "HSE06 single point, 4 runs (154 atoms): 385 to 633 s each on 16 vCPUs (AMD EPYC, Intel Xeon)."]}